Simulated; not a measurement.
{"formula": "HgPu2O2", "space_group": "I4/mmm", "property": "electric field gradients and quadrupole couplings", "method": {"name": "r²SCAN", "program": "dft", "known_error": "These runs use the DFT code's usual PAW data, as the ground state did."}, "notes": ["The gradients are for atoms at rest. Vzz is the tensor's principal value of largest size. A coupling is the size of eQVzz/h, for the isotope's tabulated quadrupole moment Q (Stone, IAEA, INDC(NDS)-0833, 2021).", "Spin–orbit coupling is left out, which can move the gradients at and beside Hg and Pu. In our tests it moved some heavy elements' by next to nothing, and Bi's in Bi₂Se₃ by over half.", "We haven't compared a gradient at Hg with measurement, so the known error doesn't cover it.", "The gradients are those of the magnetic state, whose order, uneven filling of the orbitals or slight distortion can give a site a gradient or an asymmetry that the structure's symmetry forbids. Where it makes a site's atoms differ, the largest is given. An NQR line leaves out the hyperfine field of that order, which would split it.", "The remaining notes are on the crystal's structure and ground state.", "A partly filled 5f shell has several states in r²SCAN, and a calculation can end in one that is up to 0.1 eV per atom above the lowest, with another gap and another ranking of the magnetic orders. In our tests, r²SCAN's volumes for metals with moments on plutonium ran from 6% too small to 10% too large.", "The ground state's moments on plutonium are the spins alone, without the orbital moments that spin–orbit coupling brings. The real moments on plutonium, and their order, may be quite different, and in many such metals they vanish.", "DFT can miss strong correlation in the 5f bands of plutonium, so the real states at the Fermi level may be quite different.", "Without a U, r²SCAN can turn an insulating oxide or halide with moments into a metal.", "r²SCAN can give a metal moments that are too large, or that the real one lacks, and can choose the wrong order."], "caution": "Some of these results are doubtful; see the notes after them.", "values": {"sites": {"Hg": {"Vzz_1e21_V_per_m2": 40.4, "asymmetry": 0.07, "Vzz_axis": "along c", "isotope": "201Hg", "quadrupole_coupling_size_MHz": 378, "highest_NQR_line_MHz": 189}, "Pu": {"Vzz_1e21_V_per_m2": null}, "O": {"Vzz_1e21_V_per_m2": 0.73, "asymmetry": 0.15, "isotope": "17O", "quadrupole_coupling_size_MHz": 0.45, "highest_NQR_line_MHz": 0.134}}}, "structure": {"cell": {"a": 4.005, "c": 12.431}, "sites": [["Hg", "2a", 0, 0, 0], ["Pu", "4e", 0, 0, 0.3448], ["O", "4d", 0, 0.5, 0.25]], "relaxed_in": "r²SCAN", "starting_structure": "a guess, made by putting other elements into another crystal's structure, and relaxing or resizing it with learned potentials"}, "ground_state": {"method": "r²SCAN", "program": "dft", "energy_above_hull_meV_per_atom": 5, "magnetic_order": "antiferromagnetic"}, "notes_on_the_results": {"notes": ["In 10²¹ V/m², Vzz comes out as −9.22 (asymmetry 0.45) at Pu. That isn't given as a value, since the f shell may be partly filled, and this calculation can't be relied on for which of its orbitals are filled.", "At O, a coarser mesh of k-points may change the gradient by up to a quarter, or by 0.04 × 10²¹ V/m² where it is small.", "The remaining notes are on the crystal's structure and ground state.", "In its magnetic order, a distortion strains the crystal by up to 0.4%, which is averaged out in the structure that is given."]}, "run_times": {"this_property": ["r²SCAN single point with electric field gradients (10 atoms, 2,160 k-points, spin-polarised): 6.7 min on 16 vCPUs (Intel Xeon).", "r²SCAN single point with electric field gradients on a coarser k-mesh as a check (10 atoms, 972 k-points, spin-polarised): 3.0 min on 16 vCPUs (Intel Xeon).", "Together these used 2.6 vCPU-hours."]}}